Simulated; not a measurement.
{"formula": "CdTe", "space_group": "P6_3mc", "property": "point defect", "of": {"defect": "F on Te's site"}, "method": {"name": "HSE06 supercell at one k-point, with the atoms held where r²SCAN+rVV10 left them after a search in PBEsol, and corrected for its size", "program": "VASP 6.6.1, with our DFT code for the band gap and the permittivities, and pydefect 0.10.1 for the correction", "known_error": "Twenty donors' levels were 0.13 eV from measured ones on average, but the eight deeper than 0.1 eV were 0.3 off and the worst 1.2."}, "notes": ["Charges from +1 to −1 were calculated, in a supercell of 48 atoms whose images lie 11.9 Å apart. There, at one mean-value k-point, away from Γ, VASP relaxed ten defect structures with PBEsol, and then, with r²SCAN+rVV10, the best at each charge that the defect held. A relaxation stops, often at its first step in the second functional, once it is predicted to gain under 4 meV more in the first or 8 meV in the second, and that gain is counted. One that runs out of steps may have up to 50 meV left. The size correction (after Kumagai and Oba) uses a static permittivity of 10.0 to 10.4 by axis.", "Only the nearest neighbours are listed, so longer bonds may be left out.", "The remaining notes are on the crystal's structure and ground state.", "The gap in r²SCAN+rVV10 is typically 20 to 30% too narrow, by our tests.", "With spin–orbit coupling a gap in r²SCAN+rVV10 is usually too narrow, so it needn't be nearer the real one than the gap without."], "caution": "Some of these results are doubtful; see the notes after them.", "values": {"host_band_gap_eV": 1.61, "stable_charges": [1, -1], "transition_levels": [{"charges": "+1/-1", "above_valence_band_eV": 1.35, "below_conduction_band_eV": 0.26}]}, "structure": {"cell": {"a": 4.605, "c": 7.55}, "sites": [["Cd", "2b", "1/3", "2/3", 0], ["Te", "2b", "1/3", "2/3", 0.3742]], "relaxed_in": "r²SCAN+rVV10", "starting_structure": "a calculated one from the Materials Project"}, "ground_state": {"method": "r²SCAN+rVV10", "program": "our DFT code", "energy_above_hull_meV_per_atom": 0, "magnetic_order": "none"}, "notes_on_the_results": {"notes": ["VASP then ran HSE06 on three of the defect's structures and on the perfect cell, with the atoms held. Those are the states that were stable in r²SCAN or might become so, and the hybrid hasn't tested any other charge. The valence-band top is the perfect cell's highest level, moved by r²SCAN's step from its k-point to the true top, and the gap of 1.6 eV is HSE06's by our DFT code. These values leave out spin–orbit coupling, which narrows the ground state's gap by 0.26 eV.", "As the Fermi level rises through the gap, the defect's charge goes from +1 to −1. (+1/−1) lies 1.35 eV above the valence-band top and 0.26 eV below the conduction-band bottom. It takes more than one electron at once (negative U), and there the charge 0 lies 0.24 eV higher by a hydrogen-like estimate.", "Counting from the valence-band top, the study from r²SCAN+rVV10's energies, in the same gap, has (+1/−1) at 1.15 eV.", "At a charge of +1, it has 3 Cd at 2.41 Å, where Te had 4 Cd at 2.82 Å (of which 1 Cd is now 4.25 Å away), and lies 0.7 Å off the site, and one Cd atom has moved 0.7 Å away from the defect's site. At a charge of −1, it has 3 Cd at 2.24 to 2.80 Å, where Te had 4 Cd at 2.82 Å (of which 1 Cd is now 3.23 Å away), and lies 1.2 Å off the site, and 2 Cd atoms have moved 0.9 to 1.0 Å towards the defect's site.", "Another form of this crystal is 3 meV per atom lower, so this one may be unstable to a distortion that this supercell can't hold."]}, "run_times": {"this_property": ["Our DFT code, r²SCAN single point, 2 runs (4 atoms): 6 s (75 k-points) and 7 s (320 k-points) on 4 vCPUs (AMD EPYC).", "Our DFT code, r²SCAN single point with band energies, 3 runs (4 atoms): from 6 s (75 k-points, bands at 3 k-points) to 10 s (75 k-points, bands at 60 k-points) on 4 vCPUs, summing to 22 s.", "Our DFT code, HSE06 single point (4 atoms, 144 k-points): 20 s on 16 vCPUs (AMD EPYC).", "Our DFT code, r²SCAN DFPT Γ-point phonons, permittivity and Born charges with their ground state (4 atoms, 196 k-points, 600-point k-mesh for the density and further k-points of its own for the field's response): 91 s on 4 vCPUs (AMD EPYC).", "pydefect, finite-size charge corrections, 11 runs: 2 to 4 s each on 4 vCPUs, summing to 25 s.", "Its runs, timed or not, include those on the perfect crystal, and the semilocal search for the defect's structures."]}}